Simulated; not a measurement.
{"formula": "Mg2SnO4", "space_group": "P4_122", "property": "Seebeck coefficient against doping and temperature", "of": {"carriers": "electrons"}, "method": {"name": "Boltzmann equation at a constant relaxation time, on HSE06's bands with spin–orbit coupling, as our own script fitted them to its levels and r²SCAN's", "program": "The DFT code and BoltzTraP2 26.3.1", "known_error": "In our only tests with gaps over 1 eV in r²SCAN, on three oxides and TiCoSb, whose gaps reach 2.2 eV, it fell short of all 14 measured coefficients, typically by a third."}, "notes": ["BoltzTraP2 interpolated the bands from 80 k-points that symmetry leaves distinct, and misses further points near the edges by about 4 meV.", "Each mass is that of one parabolic band with as many electrons and the same conductivity or Seebeck coefficient.", "The values without an axis are for grains of all orientations side by side.", "While one sign of carrier conducts, the coefficient depends on how the relaxation time changes with energy, and not on its length. The second set of values has scattering in proportion to the density of states, which in doped crystals missed measurements by more, nearly always falling short, and sometimes had the wrong sign.", "The highest power factor is sought among the dopings of 10¹⁷ to 10²¹ per cm³ that give the coefficient the carriers' own sign, and leave the Fermi level within 0.5 eV of the gap.", "Doping only moves the Fermi level in the static crystal's bands, which is crude at 10²¹ per cm³. Phonon drag and polarons are left out, and whether the crystal can be so doped or so heated isn't calculated.", "The remaining notes are on the crystal's structure and ground state.", "The gap in r²SCAN is typically 20 to 30% too narrow, by our tests."], "caution": "Some of these results are doubtful; see the notes after them.", "values": {"net_doping_per_cm3": [1e+18, 1e+19, 1e+20, 1e+21], "seebeck_coefficient_microvolt_per_K": {"300 K": [-357, -171, -49, null], "600 K": [-447, -253, -93, null], "900 K": [-500, -305, -130, null]}, "seebeck_coefficient_with_scattering_by_density_of_states_microvolt_per_K": {"300 K": [-309, -132, -30, null], "600 K": [-398, -207, -61, null], "900 K": [-450, -256, -89, null]}, "seebeck_coefficient_by_axis_microvolt_per_K": {"a": {"300 K": [-357, -171, -49, null], "600 K": [-447, -253, -93, null], "900 K": [-500, -305, -130, null]}, "c": {"300 K": [-357, -171, -49, null], "600 K": [-447, -253, -93, null], "900 K": [-500, -304, -129, null]}}, "conductivity_over_relaxation_time_1e18_per_ohm_m_s": {"300 K": [0.08, 0.8, 7.5, null], "600 K": [0.078, 0.78, 7.4, null], "900 K": [0.076, 0.75, 7.2, null]}, "conductivity_over_relaxation_time_by_axis_1e18_per_ohm_m_s": {"a": {"300 K": [0.081, 0.81, 7.6, null], "600 K": [0.079, 0.79, 7.5, null], "900 K": [0.077, 0.77, 7.3, null]}, "c": {"300 K": [0.078, 0.77, 7.2, null], "600 K": [0.076, 0.75, 7.2, null], "900 K": [0.074, 0.73, 7.0, null]}}, "fermi_level_above_the_conduction_band_bottom_eV": {"300 K": [-0.04, 0.03, 0.22, null], "600 K": [-0.14, -0.01, 0.21, null], "900 K": [-0.26, -0.07, 0.19, null]}, "conductivity_mass_in_electron_masses": {"300 K": [0.35, 0.35, 0.38, null], "600 K": [0.36, 0.36, 0.38, null], "900 K": [0.37, 0.37, 0.39, null]}, "seebeck_mass_in_electron_masses": {"300 K": [0.34, 0.35, 0.35, null], "600 K": [0.35, 0.35, 0.36, null], "900 K": [0.35, 0.35, 0.36, null]}, "highest_power_factor_over_relaxation_time_1e10_W_per_m_K2_s": {"300 K": 2.4, "600 K": 6.8, "900 K": 12}, "doping_at_that_power_factor_per_cm3": {"300 K": 2e+19, "600 K": 5e+19, "900 K": 9e+19}, "seebeck_coefficient_at_that_power_factor_microvolt_per_K": {"300 K": -129, "600 K": -131, "900 K": -135}, "gap_of_these_bands_eV": 4.75}, "structure": {"cell": {"a": 6.113, "c": 8.635}, "sites": [["Mg", "4a", 0, 0.2326, 0], ["Mg", "4c", 0.251, 0.251, 0.375], ["Sn", "4b", 0.5, 0.2343, 0], ["O", "8d", 0.0132, 0.2532, 0.7578], ["O", "8d", 0.2552, 0.4782, 0.9905]], "relaxed_in": "r²SCAN", "starting_structure": "a calculated one from the Alexandria database"}, "ground_state": {"method": "r²SCAN", "program": "dft", "energy_above_hull_meV_per_atom": 0, "magnetic_order": "none"}, "notes_on_the_results": {"notes": ["The bands are r²SCAN's, corrected by a fit to HSE06's own levels at 48 k-points. Near the edges the fit misses a point that is left out of it by about 9 meV, on average.", "The bands have a gap of 4.75 eV, against a gap of 3.77 eV in r²SCAN with spin–orbit coupling.", "Within 0.3 eV of their bottom, the conduction bands have minima at Γ (one valley). Near the valence band's top the fit misses one of HSE06's own levels by 54 meV.", "A null Seebeck coefficient at one doping is where the Fermi level would lie over 0.5 eV beyond the gap, which wasn't calculated."]}, "run_times": {"this_property": ["r²SCAN+SOC single point with band energies, 5 runs (28 atoms, 36 k-points): from 20 s (bands at 6 k-points) to 71 s (bands at 71 k-points) on 16 vCPUs (AMD EPYC), summing to 2.9 min.", "Gaussian-process model of a hybrid's correction to the bands, 4 runs: 1 to 2 s each on 4 vCPUs (AMD EPYC), summing to 7 s.", "HSE06+SOC single point with band energies, 7 runs (28 atoms, 18 k-points, bands at 6 k-points, light settings): 1.9 to 3.8 min each on 32 vCPUs (AMD EPYC), summing to 19 min.", "BoltzTraP2, band interpolation and Boltzmann transport (28 atoms, 50 bands, 80 irreducible k-points): 8 s on 4 vCPUs (AMD EPYC).", "BoltzTraP2, band interpolation and search for valleys (28 atoms, 50 bands, 80 irreducible k-points): 3 s on 4 vCPUs (AMD EPYC).", "Together these used 11 vCPU-hours."]}}